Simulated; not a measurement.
{"reaction": "[Ni(H₂O)₆]²⁺ + Br⁻ ⇌ [NiBr(H₂O)₅]⁺ + H₂O", "what": "Binding of Br⁻, to give Ni(II) with 1 × bromide, at a net charge of +1", "ligand": {"name": "bromide", "as_a_neutral_molecule": "HBr", "SMILES_without_its_movable_protons,_and_with_its_donors_numbered": "[Br-:1]"}, "about": "An equilibrium in water at 25 °C and infinite dilution, of the sort that decides what wet etches, cleans and polishes dissolve and keep in solution. A complex here has one central atom, and is given in its lowest form found, with whatever number of bound waters that has. Ions and ligands are crossed to fill series, so many of these species would really precipitate, polymerise or react further, or form too slowly to be seen, and none of that is considered.", "series": ["Binding of Br⁻, to give M(II) with 1 × bromide, at a net charge of +1", "Binding of L, with a charge of −1, to give Ni(II) with 1 × L, at a net charge of +1", "Binding of Br⁻, to give Ni(II) with n × bromide, at a net charge of +2 − n"], "method": {"solvent": "There are two models of the water, both inside a continuum. The fuller one gives each solute 12 explicit outer waters, beyond any that are bound to its centre. The other has no outer waters. The continuum has no hydrogen bonds, and hydrates small or highly charged ions too weakly, so without outer waters a reaction that neutralises charge is often too favourable by many powers of ten.", "structures": "The learned potential OrbMol-v2, with a cheap continuum and corrections from DFT, searched the number of bound waters, the donors, the protons' places, the shape and the conformation. The lowest forms were then relaxed in B3LYP-D4 by PySCF, in C-PCM water with SMD's radii, with def2-SVP on H to F, def2-TZVP on heavier atoms (less the main groups' f functions), and diffuse functions on N, chalcogens and halogens. They were ranked by their free energy in ωB97M-V, the main method, less 8 kJ/mol for each bound water, which is our estimate of its gain from outer waters. The lowest was given outer waters, as were any close second and any likely form with one or two more bound waters, which may last only among outer ones. The lowest of those was then taken, by that method and the potential's vibrations, or by DFT's own where those were in doubt. It's used in every method. The model with no outer waters uses the form from which that cluster was begun, which needn't be its own lowest. Except under its clusters, a species is described below as it is with no outer waters.", "outer_waters": "The learned potential searched about 250 arrangements of the outer waters on that form, and B3LYP-D4 relaxed the whole of the likeliest cluster in which the solute keeps its protons and ligands. Its vibrations are from one-sided differences of DFT's forces, less the potential's estimate of their anharmonic error. A solute X has the chemical potential of X(H₂O)₁₂, less that of (H₂O)₁₂ at a twelfth of the liquid's concentration. One minimum so stands for the liquid's many arrangements. Bound waters may come off as it relaxes, which leaves more than 12 outer ones, and those further ones are subtracted at water's own chemical potential. The solute's conformation isn't searched again among the waters, so it may keep an inner hydrogen bond that they would really open. A free ligand, or an ion with only water's ligands, usually has the mean of two or three independent searches. Any CCSD(T) value with outer waters is ωB97M-V's, plus what CCSD(T) changes in the reaction without them, in which each proton is for this counted as H₃O⁺ less H₂O. There is none if a species has another form among the waters.", "free_energies": "All methods share the terms for nuclear motion: a rigid rotor with B3LYP-D4's unscaled harmonic vibrations, from differences of its forces, with Grimme's free-rotor entropy for modes under about 100 cm⁻¹. Small imaginary wavenumbers, which waters' nearly free turns often give, count as real. The terms include the spin's multiplicity and the symmetry number, which for a complex and its clusters is that of its donors on the nearest ideal polyhedron, halved if it's chiral and its ligand isn't. A linear complex has the whole molecule's, if that is larger. Other forms, conformers and orbital degeneracy aren't counted. Solutes are at 1 mol/L, and water is the pure liquid.", "energies": "Final energies are single points by PySCF, in the def2-TZVPD basis with density fitting, in SMD's continuum of water at 25 °C, with SMD18's radii for Br and I and at least 2 Å for each metal. Elements past Kr have def2's scalar-relativistic core potentials, and there is no other relativity, no spin–orbit coupling and no counterpoise correction. The second continuum is C-PCM, with 1.2 times the van der Waals radii (1.32 Å for H, and at least 2.4 Å for metals) and no surface tensions. The values in a vacuum are on the same structures. There most ions with two or more negative charges don't bind their last electrons, which only the basis holds in. ωB97M-V was repeated in def2-QZVPPD, as a check of the basis. Psi4 repeated ωB97M-V as a second code, with PCMSolver's IEF-PCM on the same spheres, in the median of five tilings. It began from PySCF's orbitals in a small basis, and took from PySCF SMD's surface tensions and any core potentials' integrals. Open shells are unrestricted. Several fillings of the centre's open shell were tried where its levels lie close. ", "water": "With outer waters, a water molecule's chemical potential is the step from (H₂O)₁₂ to (H₂O)₁₃, by the means of about 16 searches of each. Without them, it's that of one molecule in the continuum, at 55.34 mol/L.", "properties": "Charges, spins and Wiberg's bond orders are of ωB97M-V's orbitals in SMD, in intrinsic atomic orbitals that are built on the free atoms' Hartree–Fock orbitals. The frontier levels are that calculation's too, where the lowest empty one is often a diffuse state, and the dipole is about the centre of mass.", "tests": "Of 464 species that were searched again with twice the starts, 13 came out over 14 kJ/mol lower with outer waters, which is 2.5 powers of ten in a constant, and 13 as much higher. The largest fall was 25 kJ/mol. Of 925 searches of outer waters on ions that had several, 1 ended over 25 kJ/mol above their middle one, or the lower of two. Such a stray is left out, but wouldn't be noticed in a complex with a ligand, which nearly always has only one. In 189 reactions with no outer waters, ωB97M-V/def2-QZVPPD was 2.9 kJ/mol from the main method on average (4.2% of their free energies' mean size). In 189 reactions with no outer waters, ωB97M-V by Psi4 was 0.9 kJ/mol from the main method on average (1.3% of their free energies' mean size).", "runs": "The runs below include those on rival forms, whose warnings needn't apply to the forms that are used."}, "results": [{"model": "with 12 outer waters", "equation": "[Ni(H₂O)₆]²⁺ + Br⁻ ⇌ [NiBr(H₂O)₅]⁺ + H₂O", "known_error": "Against 553 binding constants that were measured, or follow from measured constants, ωB97M-V's values with 12 outer waters were 2.5 powers of ten off on average (50% of their mean size), with a mean error of +1.8. The other methods' average misses were: PBE0-D3(BJ) 3.3, r²SCAN-D4 2.9, CCSD(T) 2.5 (on 131). Between like-charged cases that differ only in the ion or the ligand, the 2741 changes were off by 67% of their measured mean size, and 92% of the 1754 of a power of ten or more had the right sign. Within one oxidation state, the 2708 changes were off by 67% of their measured mean size, and 92% of the 1736 of a power of ten or more had the right sign. The check of ωB97M-V, whose marks were 2 powers of ten, 50% and 85%, was missed. For the 270 with a ligand that we class, like this one, as binding by one donor, the mean error was +0.3, with a standard deviation of 1.9. For the 137 with this case's charges, the mean error was +1.3, with a standard deviation of 2.0. For the 43 with this ion, the mean error was +3.4, with a standard deviation of 2.5. For the 9 with this ligand, the mean error was −0.7, with a standard deviation of 1.3.", "scatter": "Independent searches of one solute's outer waters scatter by about 6 kJ/mol, which here is a standard deviation of about 1.3 in the value.", "log₁₀ K of binding": {"ωB97M-V": -0.3, "PBE0-D3(BJ)": 0.3, "r²SCAN-D4": -0.2}, "agreement": "The 3 methods differ in sign, and span 0.6. They share the structures and the model of the water, whose errors aren't in that spread."}, {"model": "with no outer waters", "equation": "[Ni(H₂O)₆]²⁺ + Br⁻ ⇌ [NiBr(H₂O)₅]⁺ + H₂O", "known_error": "Against 553 binding constants that were measured, or follow from measured constants, ωB97M-V's values with no outer waters were 9.3 powers of ten off on average (185% of their mean size), with a mean error of +9.3. The other methods' average misses were: PBE0-D3(BJ) 10.0, r²SCAN-D4 10.1, LC-ωPBE-D3(BJ) 10.4, CCSD(T) 9.1 (on 188). Between like-charged cases that differ only in the ion or the ligand, the 2741 changes were off by 121% of their measured mean size, and 93% of the 1754 of a power of ten or more had the right sign. Within one oxidation state, the 2708 changes were off by 120% of their measured mean size, and 93% of the 1736 of a power of ten or more had the right sign. The check of ωB97M-V, whose marks were 2 powers of ten, 50% and 85%, was missed. For the 270 with a ligand that we class, like this one, as binding by one donor, the mean error was +6.9, with a standard deviation of 5.1. For the 137 with this case's charges, the mean error was +7.7, with a standard deviation of 4.2. For the 43 with this ion, the mean error was +9.3, with a standard deviation of 5.4. For the 9 with this ligand, the mean error was +8.0, with a standard deviation of 1.6.", "log₁₀ K of binding": {"ωB97M-V": 6.6, "PBE0-D3(BJ)": 7.2, "r²SCAN-D4": 7.3, "LC-ωPBE-D3(BJ)": 7.5}, "agreement": "The 4 methods agree in sign, and span 0.9, or 14% of ωB97M-V's value. They share the structures and the model of the water, whose errors aren't in that spread.", "in_another_continuum": {"ωB97M-V in C-PCM": 6.1}, "repeats": {"ωB97M-V": 6.61, "ωB97M-V/def2-QZVPPD": 6.46, "ωB97M-V by Psi4": 7.21}}], "free_energy's_parts_kJ_per_mol": {"ωB97M-V energy in a vacuum": -816.5, "ωB97M-V SMD solvation": 789.2, "B3LYP-D4 nuclear motion, with spin and symmetry": -10.5, "total with no outer waters": -37.7, "ωB97M-V change to the model with outer waters": 39.2, "total with 12 outer waters": 1.5}, "species": [{"species": "[Ni(H₂O)₆]²⁺", "spin": "triplet", "spins_tried": ["triplet"], "ωB97M-V_⟨S²⟩": 2.003, "coordination_number": 6, "shape": "octahedral", "bonds_to_the_centre": [{"donor": "H₂O", "B3LYP-D4_lengths_Å": [2.083, 2.084, 2.085, 2.086, 2.086, 2.088], "ωB97M-V_bond_orders": [0.17, 0.17, 0.17, 0.17, 0.17, 0.16]}], "ωB97M-V_charges_e": {"Ni": 1.42, "H₂O, on average": 0.1}, "ωB97M-V_spin_on_the_centre": 1.78, "most_positive_proton": {"on": "O", "ωB97M-V_charge_e": 0.436, "B3LYP-D4_bond_length_Å": 0.972}, "ωB97M-V_levels_eV": {"highest filled": -11.33, "lowest empty": 0.349}, "ωB97M-V_dipole_D": 3.65, "ωB97M-V_SMD_solvation_energy_kJ_per_mol": -916.6, "B3LYP-D4_zero_point_energy_kJ_per_mol": 390.5, "B3LYP-D4_symmetric_stretch_of_the_bonds_to_the_centre_cm⁻¹": 361, "symmetry_number": 24, "searched": {"relaxations by the learned potential": 264, "constitutions ranked by DFT": 7, "forms that DFT began to relax": 5}, "its_clusters_with_outer_waters": [{"hydrogen_bonds_given_to_the_outer_waters": 12, "hydrogen_bonds_taken_from_them": 6, "ωB97M-V_charge_on_them_e": 0.51, "B3LYP-D4_bonds_to_the_centre_Å": {"H₂O": [2.1, 2.103, 2.104, 2.112, 2.113, 2.114]}, "ωB97M-V_chemical_potential_less_that_with_no_outer_waters_kJ_per_mol": -19.2}, {"hydrogen_bonds_given_to_the_outer_waters": 12, "hydrogen_bonds_taken_from_them": 5, "ωB97M-V_charge_on_them_e": 0.55, "B3LYP-D4_bonds_to_the_centre_Å": {"H₂O": [2.098, 2.099, 2.101, 2.102, 2.119, 2.124]}, "ωB97M-V_chemical_potential_less_that_with_no_outer_waters_kJ_per_mol": -19.9}, {"hydrogen_bonds_given_to_the_outer_waters": 12, "hydrogen_bonds_taken_from_them": 5, "ωB97M-V_charge_on_them_e": 0.56, "B3LYP-D4_bonds_to_the_centre_Å": {"H₂O": [2.079, 2.094, 2.108, 2.108, 2.121, 2.14]}, "ωB97M-V_chemical_potential_less_that_with_no_outer_waters_kJ_per_mol": -19.3}]}, {"species": "Br⁻", "spin": "singlet", "ωB97M-V_most_negative_donor's_charge_e": -1.0, "ωB97M-V_levels_eV": {"highest filled": -8.432, "lowest empty": 1.622}, "ωB97M-V_dipole_D": 0.0, "ωB97M-V_SMD_solvation_energy_kJ_per_mol": -253.0, "B3LYP-D4_zero_point_energy_kJ_per_mol": 0.0, "symmetry_number": 1, "its_clusters_with_outer_waters": [{"hydrogen_bonds_given_to_the_outer_waters": 0, "hydrogen_bonds_taken_from_them": 4, "ωB97M-V_charge_on_them_e": -0.25, "ωB97M-V_chemical_potential_less_that_with_no_outer_waters_kJ_per_mol": -22.8}, {"hydrogen_bonds_given_to_the_outer_waters": 0, "hydrogen_bonds_taken_from_them": 5, "ωB97M-V_charge_on_them_e": -0.27, "ωB97M-V_chemical_potential_less_that_with_no_outer_waters_kJ_per_mol": -19.4}, {"hydrogen_bonds_given_to_the_outer_waters": 0, "hydrogen_bonds_taken_from_them": 4, "ωB97M-V_charge_on_them_e": -0.24, "ωB97M-V_chemical_potential_less_that_with_no_outer_waters_kJ_per_mol": -23.0}]}, {"species": "[NiBr(H₂O)₅]⁺", "spin": "triplet", "spins_tried": ["triplet"], "ωB97M-V_⟨S²⟩": 2.003, "coordination_number": 6, "shape": "octahedral", "opposite_each_other": ["Br and H₂O", "H₂O and H₂O", "H₂O and H₂O"], "bonds_to_the_centre": [{"donor": "Br", "B3LYP-D4_lengths_Å": [2.527], "ωB97M-V_bond_orders": [0.29]}, {"donor": "H₂O", "B3LYP-D4_lengths_Å": [2.097, 2.099, 2.101, 2.104, 2.111], "ωB97M-V_bond_orders": [0.16, 0.16, 0.16, 0.16, 0.14]}], "ωB97M-V_charges_e": {"Ni": 1.35, "Br": -0.78, "H₂O, on average": 0.09}, "ωB97M-V_spin_on_the_centre": 1.76, "most_positive_proton": {"on": "O", "ωB97M-V_charge_e": 0.434, "B3LYP-D4_bond_length_Å": 0.972}, "ωB97M-V_levels_eV": {"highest filled": -9.359, "lowest empty": 0.457}, "ωB97M-V_dipole_D": 12.48, "ωB97M-V_SMD_solvation_energy_kJ_per_mol": -349.6, "B3LYP-D4_zero_point_energy_kJ_per_mol": 326.0, "symmetry_number": 4, "searched": {"relaxations by the learned potential": 132, "constitutions ranked by DFT": 4, "forms that DFT began to relax": 6}, "B3LYP-D4_harmonic_wavenumbers_cm⁻¹": "72 76 82 91 110 118 122 130 133 142 146 152 160 162 174 261 293 333 337 340 455 457 475 488 509 570 587 590 614 619 1574 1580 1582 1584 1586 3732 3736 3744 3749 3751 3808 3810 3819 3823 3824", "B3LYP-D4_atoms_Å": "Ni 0.000 0.000 0.000; Br 1.474 -1.925 -0.712; O -1.650 -0.807 -1.016; O -1.171 1.673 0.536; O -0.719 -0.916 1.749; O 1.528 0.833 1.170; O 0.544 1.111 -1.702; H -2.054 -0.189 -1.648; H -1.386 -1.577 -1.547; H -1.849 1.454 1.196; H -1.655 2.077 -0.203; H -0.008 -1.206 2.343; H -1.243 -1.715 1.572; H 1.554 1.804 1.141; H 2.410 0.542 0.887; H 1.183 0.607 -2.234; H 0.993 1.946 -1.490", "its_clusters_with_outer_waters": [{"hydrogen_bonds_given_to_the_outer_waters": 9, "hydrogen_bonds_taken_from_them": 7, "ωB97M-V_charge_on_them_e": 0.31, "B3LYP-D4_bonds_to_the_centre_Å": {"Br": [2.613], "H₂O": [2.07, 2.085, 2.097, 2.129, 2.143]}, "ωB97M-V_chemical_potential_less_that_with_no_outer_waters_kJ_per_mol": -11.0}], "the_first_cluster's_B3LYP-D4_atoms_Å": "Ni 0.000 0.000 0.000; Br 1.585 -1.897 -0.848; O -1.520 -0.636 -1.370; O -1.430 1.475 0.560; O -0.727 -1.191 1.549; O 1.409 0.773 1.347; O 0.632 1.323 -1.461; H -1.883 0.183 -1.783; H -1.181 -1.182 -2.098; H -2.177 1.148 1.123; H -1.862 1.778 -0.276; H -0.116 -1.927 1.819; H -1.595 -1.591 1.292; H 1.143 1.702 1.568; H 2.300 0.823 0.914; H 1.304 1.015 -2.114; H 0.917 2.214 -1.150; O 2.430 0.278 -3.250; H 2.375 -0.601 -2.829; H 2.038 0.156 -4.129; O -2.443 1.912 -1.928; H -3.381 2.135 -2.030; H -1.935 2.722 -2.197; O -1.446 0.103 3.872; H -1.522 -0.559 4.576; H -1.079 -0.382 3.091; O 0.237 3.171 1.913; H 0.151 3.008 2.885; H -0.524 2.702 1.500; O -3.491 0.587 2.128; H -4.186 1.219 2.365; H -2.945 0.452 2.938; O 1.156 -2.934 2.386; H 1.578 -2.204 2.903; H 1.653 -2.958 1.549; O 3.751 0.565 0.014; H 3.466 -0.296 -0.351; H 4.518 0.357 0.570; O 1.118 3.873 -0.597; H 0.950 3.811 0.369; H 1.979 4.305 -0.696; O -3.220 -1.757 0.609; H -2.842 -1.408 -0.224; H -3.521 -0.958 1.092; O -0.998 4.162 -2.419; H -0.595 4.210 -3.299; H -0.239 4.132 -1.793; O -0.044 2.383 4.524; H 0.823 2.118 4.868; H -0.512 1.533 4.336; O 2.007 -0.657 3.652; H 2.955 -0.536 3.807; H 1.801 -0.091 2.870"}], "run_times": ["a search by a learned potential (OrbMol-v2, with a cheap continuum), with single points by B3LYP-D4 in C-PCM water in PySCF, 2 runs (3 to 19 atoms): 18 to 114 s each on 8 vCPUs (AMD EPYC, Intel Xeon).", "relaxation of the likeliest forms by B3LYP-D4 in C-PCM water, in PySCF, 2 runs (17 to 19 atoms): 481 to 754 s each on 8 vCPUs (AMD EPYC).", "a search by a learned potential (OrbMol-v2, with a cheap continuum), with single points and forces by B3LYP-D4 in C-PCM water in PySCF, 2 runs (17 to 19 atoms): 157 to 189 s each on 8 vCPUs (AMD EPYC).", "relaxation of the likeliest forms by B3LYP-D4 in C-PCM water, in PySCF (3 atoms): 17 s on 4 vCPUs (AMD EPYC).", "vibrations by B3LYP-D4 in C-PCM water, in PySCF (3 atoms): 5 s on 4 vCPUs (AMD EPYC).", "def2-TZVPD single points in PySCF, in four functionals in SMD water, and in ωB97M-V also in C-PCM and a vacuum, 8 runs (1 to 19 atoms): 11 to 554 s each on 4 vCPUs (AMD EPYC, Intel Xeon).", "vibrations by B3LYP-D4 in C-PCM water, in PySCF, 2 runs (17 to 19 atoms): 258 to 341 s each on 16 vCPUs (AMD EPYC).", "a search of outer waters by a learned potential (OrbMol-v2, with a cheap continuum), 7 runs (37 to 55 atoms): 426 to 1,250 s each on 32 vCPUs (AMD EPYC, Intel Xeon).", "relaxation with outer waters by B3LYP-D4 in C-PCM water, in PySCF, 7 runs (37 to 55 atoms): 309 to 1,309 s each on 16 vCPUs (AMD EPYC, Intel Xeon).", "vibrations with outer waters by B3LYP-D4 in C-PCM water, in PySCF, 15 runs (37 to 55 atoms): 790 to 2,791 s each on 32 vCPUs (AMD EPYC, Intel Xeon).", "def2-TZVPD single points in PySCF, in three functionals in SMD water, 4 runs (53 to 55 atoms): 1,381 to 1,486 s each on 16 vCPUs (AMD EPYC, Intel Xeon).", "single point by B3LYP-D4 in C-PCM water, in PySCF (1 atoms): 13 s on 4 vCPUs (AMD EPYC).", "def2-TZVPD single points in PySCF, in three functionals in SMD water, 3 runs (37 atoms): 606 to 923 s each on 8 vCPUs (AMD EPYC).", "ωB97M-V/def2-QZVPPD single point in SMD water, in PySCF, 2 runs (17 to 19 atoms): 243 to 297 s each on 8 vCPUs (AMD EPYC).", "ωB97M-V/def2-QZVPPD single point in SMD water, in PySCF, 2 runs (1 to 3 atoms): 6 to 8 s each on 4 vCPUs (AMD EPYC)."]}